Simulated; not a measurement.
{"formula": "BaP2O6", "space_group": "P2_12_12_1", "property": "electric field gradients and quadrupole couplings", "method": {"name": "r²SCAN", "program": "dft", "known_error": "In our tests on 74 crystals, 83 quadrupole couplings of various elements lay typically 10% from the measured ones, and within 25% four times in five, though small ones can be far off."}, "notes": ["The gradients are for atoms at rest. Vzz is the tensor's principal value of largest size. A coupling is the size of eQVzz/h, for the isotope's tabulated quadrupole moment Q (Stone, IAEA, INDC(NDS)-0833, 2021). A site's number counts its element's sites in the structure's order.", "The remaining notes are on the crystal's structure and ground state.", "The gap in r²SCAN is typically 20 to 30% too narrow, by our tests."], "caution": "Some of these results are doubtful; see the notes after them.", "structure": {"cell": {"a": 4.511, "b": 8.35, "c": 13.434}, "sites": [["Ba", "4a", 0.0107, 0.0554, 0.124], ["P", "4a", 0.0368, 0.3234, 0.6536], ["P", "4a", 0.0412, 0.9711, 0.3952], ["O", "4a", -0.0003, 0.868, 0.7402], ["O", "4a", 0.0249, 0.882, 0.2994], ["O", "4a", 0.0309, 0.66, 0.8829], ["O", "4a", 0.0384, 0.3814, 0.0127], ["O", "4a", 0.1319, 0.6391, 0.1155], ["O", "4a", 0.1342, 0.9558, 0.9154]], "relaxed_in": "r²SCAN", "starting_structure": "a measured one from the Crystallography Open Database"}, "values": {"sites": {"Ba": {"Vzz_1e21_V_per_m2": -7.13, "asymmetry": 0.98, "isotope": "137Ba", "quadrupole_coupling_size_MHz": 40.7, "highest_NQR_line_MHz": 23.4}, "P1": {"Vzz_1e21_V_per_m2": -8.79, "asymmetry": 0.57}, "P2": {"Vzz_1e21_V_per_m2": -7.47, "asymmetry": 0.58}, "O1": {"Vzz_1e21_V_per_m2": 8.08, "asymmetry": 0.45, "Vzz_axis": "towards a neighbouring P", "isotope": "17O", "quadrupole_coupling_size_MHz": 5.0, "highest_NQR_line_MHz": 1.45}, "O2": {"Vzz_1e21_V_per_m2": 7.53, "asymmetry": 0.08, "Vzz_axis": "towards a neighbouring P", "isotope": "17O", "quadrupole_coupling_size_MHz": 4.66, "highest_NQR_line_MHz": 1.4}, "O3": {"Vzz_1e21_V_per_m2": 7.83, "asymmetry": 0.43, "Vzz_axis": "towards a neighbouring P", "isotope": "17O", "quadrupole_coupling_size_MHz": 4.85, "highest_NQR_line_MHz": 1.41}, "O4": {"Vzz_1e21_V_per_m2": 7.8, "asymmetry": 0.27, "Vzz_axis": "towards a neighbouring P", "isotope": "17O", "quadrupole_coupling_size_MHz": 4.83, "highest_NQR_line_MHz": 1.43}, "O5": {"Vzz_1e21_V_per_m2": 12.8, "asymmetry": 0.48, "Vzz_axis": "at 24° to its shortest bond (to P)", "isotope": "17O", "quadrupole_coupling_size_MHz": 7.9, "highest_NQR_line_MHz": 2.28}, "O6": {"Vzz_1e21_V_per_m2": 12.2, "asymmetry": 0.66, "Vzz_axis": "at 27° to its shortest bond (to P)", "isotope": "17O", "quadrupole_coupling_size_MHz": 7.55, "highest_NQR_line_MHz": 2.11}}}, "ground_state": {"method": "r²SCAN", "program": "dft", "energy_above_hull_meV_per_atom": 0, "magnetic_order": "none"}, "notes_on_the_results": {"notes": ["By Löwdin's projections, O1's p orbital along the axis of Vzz holds 1.55 electrons, and the two across it 1.75 each on average; O5's p orbital along the axis of Vzz holds 1.48 electrons, and the two across it 1.80 each on average; O6's p orbital along the axis of Vzz holds 1.49 electrons, and the two across it 1.79 each on average. These counts move charge from anions to cations, so they compare only between sites with like neighbours, and to about 0.03 electron. In our tests such counts followed large changes of a gradient, but not always those of about 10%.", "Where the asymmetry is near 1, Vzz's sign and axis say little."]}, "run_times": {"this_property": ["r²SCAN single point with electric field gradients (36 atoms, 72 k-points): 15 s on 16 vCPUs (AMD EPYC).", "r²SCAN single point (36 atoms, 72 k-points): 19 s on 16 vCPUs (AMD EPYC).", "Together these used 9.1 vCPU-minutes."]}}